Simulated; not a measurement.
{"property": "capture of carriers at a defect's level", "host": "β-Si₃N₄", "formula": "Si3N4", "space_group": "P6_3/m", "defect": "Bi on a site of Si", "symbol": "Bi_Si", "level": "(-1/-2)", "series": ["Capture at the levels of Bi_Si in β-Si₃N₄", "Capture at the (-1/-2) level of Bi_Si in β-Si₃N₄, alone and with a neighbouring defect", "Capture at the (-1/-2) level of defects on a site of Si in β-Si₃N₄", "Capture at the (-1/-2) level of Bi on a cation's site, in several hosts"], "method": "Every value is calculated by DFT, and not measured, in our plane-wave PAW DFT code. Each is under its method's name: the screened hybrid HSE06; DD-r²SCAN, which is r²SCAN with a share of 1/ε∞ = 0.248 of unscreened exact exchange; the middle-range hybrid HISS; or plain r²SCAN, whose gap is too narrow. The cell has 168 sites, on r²SCAN's lattice, with one mean-value k-point and smooth cutoffs centred on 480 eV (HSE06 and HISS) and 510 eV (DD-r²SCAN and r²SCAN). Each charge's start came from a search of many sites, shapes and spins in r²SCAN and HSE06. HSE06 relaxed those starts. To find two states that a downhill path joins, one charge's structure is then given the other charge and relaxed. Each method relaxed both states at those spins, and followed each along the line through the minima, with closed shells kept unpolarised. Lower electronic states were searched for at both minima's structures, and not at the other points. The points take a looser SCF tolerance than the default, which moved a test's energy by under 0.2 meV. Where the carrier leaves its orbital on the defect, the difference of the two curves is extended as a straight line. Levels have Kumagai and Oba's correction (Phys. Rev. B 89, 195205), and count from that method's own band edges. The ions beyond the cell are added, as a second vibration that a point charge displaces, to the relaxation energies, Huang–Rhys factors, light, barriers and cross-sections. Cross-sections follow Alkauskas, Yan and Van de Walle (Phys. Rev. B 90, 075202), on each method's anharmonic curves. All take HSE06's electron–phonon coupling with the bands within 26 meV of the edge, uncorrected for the cell's charge, and a point charge's Sommerfeld factor at HSE06's harmonic mean mass. That analysis is by our own code. There is no spin–orbit coupling, dispersion term, vibrational entropy or narrowing of the gap by vibrations.", "lab_check": {"result": "This kind missed most of the marks that were set before it was compared with measurements. Only its levels passed. The figures are HSE06's, mostly for Si, Ge and GaN, and no gate oxide or silicon nitride was checked.", "levels": "Passed in HSE06 and DD-r²SCAN, and missed in the other two. 55 of 57 were found, and missed by 0.13 eV on average (10% of the gap), and by up to 0.67. DD-r²SCAN's missed by 0.13, HISS's by 0.18 and r²SCAN's by 0.28. Differences within a host missed by 0.14 eV, which is 90% of their mean size, though those over 0.2 eV had the right sign in 93% of pairs. The only three in oxides (Ga₂O₃ and ZnO) were all about 0.4 eV too shallow (34 to 71% of their depth). HSE06's gaps of GaN and AlN are 8% too narrow, and the other hybrids' 5 to 16% too wide. Oxides' gaps may be further off.", "relaxation_energies": "Missed. 20 were too large by 0.17 eV on average (53% of the measured mean), as an offset and not a factor, and the other hybrids' were larger still. In GaN about 0.07 eV of that comes from how the measured ones are defined. Changes within a host were good to 28%, and those over 0.1 eV had the right sign in 96% of pairs. Ten phonon energies were 37% too low, largely as they leave out the ions beyond the cell.", "light": "Missed. All 16 energies were too low, by 0.45 eV on average (17%; DD-r²SCAN's missed by 12% and HISS's by 11%) and by up to 1.3 in ZnO, though changes over 0.2 eV within a host all had the right sign. Ten widths in GaN were within 11% on average, but their order was unreliable.", "cross_sections": "Missed badly. 30 of 44 got a value. The 16 that release under three times their relaxation energy were off by a median factor of 10, and by up to 10⁵. The other 14 were off by a median factor of about 6,000, and by up to 10¹⁰ or more, nearly all too low, as were all 7 at attractive centres.", "barriers": "Missed. The cross-sections' own had a value for only 11, which missed by 0.02 eV on average, or as much as their size. Of the 16 classical barriers on the curves, 8 were under 0.1 eV, and the rest were 0.12 to 2.3 eV. So a high barrier or a small cross-section here doesn't show that the real capture is slow."}, "known_error": "A random sample, of 69 levels of 25 defects, was repeated in HSE06 in a cell about twice as large, at one k-point. In gaps over 2 eV the levels moved by 0.3% of the gap on average, the relaxation energies by 1.5% of their mean and the barriers by 5% of theirs. In narrower gaps those were 1.3%, 7% and 27%, the last mostly in a few cases. Cross-sections typically moved under twofold, but at worst by over 10⁵ (in Ge). By the later, fuller set of those repeats, about one in nine distances between the minima, and one in seven Huang–Rhys factors, moved by 10% or more. Searching 26 crossings in all coordinates changed their barriers by about 20% of their mean, and lowered 5 by over 0.1 eV. In a small cell, VASP's HSE06 repeated 172 sums of the two relaxation energies to 0.3% of their mean in the wider gaps, and to 0.5% in the narrower. In one more it ended in another electronic state, and was 55% higher. A barrier that rests on an extended curve is rough. Searching 47 defects again, with three times the random moves, found a state that was over 0.1 eV lower at 5 of their 154 stable charges (3%), all in oxides.", "definitions": "Q is the mass-weighted distance along the straight line from the higher charge's minimum (x = 0) to the lower's (x = 1). A charge's relaxation energy is its energy at the other's structure above its own minimum. Its phonon energy is from the cell's curvature along Q about that minimum, and its Huang–Rhys factor counts the phonons in its relaxation. A barrier on the curves is the least classical energy at which the two states meet, with the carrier at its band's edge. Tunnelling or a crossing off the line can make a real activation energy far lower, and a repulsive centre's field adds to it. Marcus's is (released − λ)²/4λ, for the mean relaxation energy λ, where the two are within twofold. A capture is inverted if it releases more than the final charge's relaxation energy. Light's energies are vertical ones, between the level and that band's edge. They're given where they lie in the gap and both charges keep the carrier on the defect, and don't show that it glows. A width is at half height, for a Gaussian. It takes one vibration along the line for all those in the cell, and so is narrower than they would give wherever soft and stiff ones both take part. A cross-section is for direct capture by many phonons alone, into one final structure, and is the coefficient over √(3kT/m), with the density-of-states mass. It leaves out capture through excited or hydrogen-like states, other vibrations, Auger capture and light, so a real one can be far larger. The carrier is taken to be in its band, though many oxides trap holes by themselves. A host's atom between the sites, with an empty site beside it, has sometimes just swung aside by about 1 Å, with its bonds whole. A small v is a vacancy.", "notes_with_values_in_HSE06_unless_they_name_another_method": ["Some of these results are doubtful; see the notes after them."], "band_gap_eV": {"HSE06": 5.77, "DD-r²SCAN": 6.95, "HISS": 6.62, "r²SCAN": 4.99}, "level_above_valence_band_eV": {"HSE06": 4.85, "DD-r²SCAN": 5.41, "HISS": 5.47, "r²SCAN": 4.16}, "distance_between_the_minima_u½Å": {"HSE06": 2.93, "DD-r²SCAN": 3.09, "HISS": 3.1, "r²SCAN": 2.94}, "longest_move_of_an_atom_Å": {"HSE06": 0.18, "DD-r²SCAN": 0.19, "HISS": 0.19, "r²SCAN": 0.18}, "part_of_each_relaxation_energy_from_ions_beyond_the_cell_eV": 0.21, "states": [{"charge": -1, "net_spin_μB": 0, "structure_in_HSE06": "One Bi lies between the sites, with 4 N at 2.13 to 2.54 Å. A 4-fold site of Si is empty, 1.82 Å from the Bi.", "relaxation_energy_eV": {"HSE06": 1.03, "DD-r²SCAN": 1.09, "HISS": 1.12, "r²SCAN": 1.0}, "phonon_energy_meV": {"HSE06": 31, "DD-r²SCAN": 30, "HISS": 31, "r²SCAN": 30}, "Huang_Rhys_factor": {"HSE06": 28.0, "DD-r²SCAN": 31.0, "HISS": 31.0, "r²SCAN": 28.0}}, {"charge": -2, "net_spin_μB": 1, "structure_in_HSE06": "One Bi lies between the sites, with 4 N at 2.17 to 2.54 Å. A 4-fold site of Si is empty, 2.00 Å from the Bi.", "relaxation_energy_eV": {"HSE06": 0.99, "DD-r²SCAN": 1.07, "HISS": 1.08, "r²SCAN": 0.97}, "phonon_energy_meV": {"HSE06": 26, "DD-r²SCAN": 26, "HISS": 26, "r²SCAN": 26}, "Huang_Rhys_factor": {"HSE06": 32.0, "DD-r²SCAN": 35.0, "HISS": 35.0, "r²SCAN": 31.0}}], "electron_capture": {"reaction": "Bi_Si(-1) + e⁻ → Bi_Si(-2)", "centre": "repulsive", "energy_released_eV": {"HSE06": 0.92, "DD-r²SCAN": 1.54, "HISS": 1.15, "r²SCAN": 0.83}, "barrier_on_the_curves_eV": {"HSE06": 0.0, "DD-r²SCAN": 0.06, "HISS": 0.0, "r²SCAN": 0.01}, "Marcus's_barrier_eV": {"HSE06": 0.0, "DD-r²SCAN": 0.05, "HISS": 0.0, "r²SCAN": 0.01}, "emitted_light_eV": {"DD-r²SCAN": 0.47, "HISS": 0.07}, "absorbed_light_that_frees_the_carrier_eV": {"HSE06": 1.94, "DD-r²SCAN": 2.63, "HISS": 2.27, "r²SCAN": 1.82}, "doubts_on_the_cross_section": "The coupling along the line is very weak, as it is where symmetry forbids it, so other vibrations, or a band just past the edge, may carry the capture.", "direct_multiphonon_cross_section_at_300_K_cm²": {"HSE06": 1.6e-20, "DD-r²SCAN": 4.9e-21, "HISS": 1.9e-20, "r²SCAN": 1.4e-20}, "its_range_among_the_hybrids_in_decades": 0.6, "in_HSE06": {"coupling_eV_per_u½Å": 0.0008, "coupling_taken_at": "Bi_Si(-2)", "Sommerfeld_factor_at_300_K": 0.0019, "coefficient_at_300_K_cm³_per_s": 2.2e-13, "cross_section_cm²": {"150 K": 2.8e-21, "450 K": 3.3e-20}, "its_activation_energy_near_300_K_eV": 0.05}}, "hole_capture": {"reaction": "Bi_Si(-2) + h⁺ → Bi_Si(-1)", "centre": "attractive", "energy_released_eV": {"HSE06": 4.85, "DD-r²SCAN": 5.41, "HISS": 5.47, "r²SCAN": 4.16}, "barrier_on_the_curves_eV": {"HSE06": "over 2.5", "DD-r²SCAN": "over 2.5", "HISS": "over 2.5", "r²SCAN": "over 2.5"}, "Marcus's_barrier_eV": {"HSE06": "over 2.5", "DD-r²SCAN": "over 2.5", "HISS": "over 2.5", "r²SCAN": "over 2.5"}, "emitted_light_eV": {"HSE06": 3.82, "DD-r²SCAN": 4.32, "HISS": 4.35, "r²SCAN": 3.17}, "its_width_at_0_K_eV": {"HSE06": 0.51, "DD-r²SCAN": 0.52, "HISS": 0.53, "r²SCAN": 0.51}, "absorbed_light_that_frees_the_carrier_eV": {"DD-r²SCAN": 6.48, "HISS": 6.55}, "doubts_on_the_cross_section": "In HSE06 the capture releases over three times its relaxation energy, where one vibration gives far too little, and other routes usually take over. An attractive centre often captures much faster through its hydrogen-like states.", "direct_multiphonon_cross_section_at_300_K_cm²": {"HSE06": "under 1e-24", "DD-r²SCAN": "under 1e-24", "HISS": "under 1e-24", "r²SCAN": "under 1e-24"}, "in_HSE06": {"coupling_eV_per_u½Å": 0.0045, "coupling_taken_at": "Bi_Si(-1)", "Sommerfeld_factor_at_300_K": 41.0}}, "agreement_between_methods": {"the_level_lies": {"in the gap's upper half": "HSE06, DD-r²SCAN, HISS and r²SCAN"}, "the_lower_barrier_on_the_curves_is": {"the electron's": "HSE06, DD-r²SCAN, HISS and r²SCAN"}, "the_electron's_capture_is": {"not inverted": "HSE06 and r²SCAN", "inverted": "DD-r²SCAN and HISS"}, "the_hole's_capture_is": {"inverted": "HSE06, DD-r²SCAN, HISS and r²SCAN"}, "range_of_λ_among_the_hybrids_as_percent_of_its_mean": 9}, "atoms_in_HSE06": {"orbital_that_takes_the_carrier": "By Löwdin's projections at x = 0.5 and one k-point, which can make like atoms differ, it has 59% on Bi1 (mostly p), 10% on N2 (mostly p) and 10% on N3 (mostly p), and 2% on the half of the atoms that is furthest from the defect.", "bonds_and_near_distances_that_change_most_Å_from_-1_to_-2": ["N2–Bi1 2.164 → 2.388", "N3–Bi1 2.164 → 2.386", "N4–Bi1 2.132 → 2.170", "N2–Si3 1.697 → 1.663", "N3–Si2 1.697 → 1.664", "N2–Si1 1.698 → 1.667"], "columns": "atom | place at x = 0, in Å from the defect's middle | move to x = 1, in Å | moments at x = 0 and 1, in μB | Bader charges likewise", "nearest_atoms": ["Bi1 | -0.81 0.41 0.00 | -0.17 0.04 0.00 | 0.00 0.48 | 1.64 1.14", "N1 | 2.26 -1.50 0.00 | 0.03 -0.03 0.00 | 0.00 0.00 | -2.30 -2.30", "N2 | 0.66 0.70 1.56 | 0.16 -0.01 -0.02 | 0.00 0.08 | -2.14 -2.21", "N3 | 0.66 0.70 -1.56 | 0.16 -0.01 0.02 | 0.00 0.08 | -2.14 -2.21", "N4 | -0.67 -1.72 0.00 | -0.01 0.02 0.00 | 0.00 0.01 | -2.15 -2.18", "Si1 | 0.79 -0.39 2.86 | 0.03 0.01 -0.03 | 0.00 0.02 | 3.19 3.18", "Si2 | 0.67 2.40 -1.52 | 0.02 -0.05 0.01 | 0.00 0.01 | 3.18 3.18", "Si3 | 0.67 2.40 1.52 | 0.02 -0.05 -0.01 | 0.00 0.01 | 3.18 3.18"]}, "curves_in_HSE06": {"columns": "x | Q in u½Å | the cell's energy in eV above its own minimum, of Bi_Si(-1) | of Bi_Si(-2). Brackets mark a point that the curve leaves out, as one charge's electrons are changing their state there or before it, and a dash one that wasn't obtained.", "points": ["-1.49 | -4.37 | 2.603 | –", "-1.12 | -3.27 | 1.412 | –", "-0.75 | -2.21 | 0.617 | (2.327)", "-0.39 | -1.15 | 0.158 | 1.549", "0.00 | 0.00 | 0.000 | 0.787", "0.25 | 0.73 | 0.058 | 0.433", "0.50 | 1.46 | 0.224 | 0.187", "0.75 | 2.20 | 0.483 | 0.046", "1.00 | 2.93 | 0.821 | 0.000", "1.44 | 4.21 | 1.565 | 0.126", "1.96 | 5.75 | 2.666 | 0.572", "2.55 | 7.46 | 4.070 | 1.370", "3.20 | 9.37 | 5.817 | 2.575"]}, "host_crystal": {"primitive_cell_Å": ["0.0000 0.0000 -2.9061", "3.8027 -6.5865 0.0000", "-7.6055 0.0000 0.0000"], "supercell_matrix": [[0, 2, 1], [0, 1, -1], [-4, -1, 0]], "nearest_image_Å": 13.2, "means_over_directions_in_r²SCAN": {"optical_permittivity": 4.02, "static_permittivity": 7.75, "mean_longitudinal_optical_phonon_meV": 130}, "masses_of_one_band_and_valley_in_HSE06": {"electron": {"density_of_states": 0.71, "harmonic_mean": 0.47}, "hole": {"density_of_states": 1.0, "harmonic_mean": 0.96}}}, "notes_on_the_results": {"notes_with_values_in_HSE06_unless_they_name_another_method": ["In Bi_Si(-1), Bi has left its site.", "In Bi_Si(-2), Bi has left its site."]}, "run_times": ["HSE06 relaxation and search for lower electronic states in our DFT code, 3 runs (168 atoms): 15 to 25 s each on one H200.", "HSE06 in our DFT code: both charges' relaxations, the points of both curves, and the searches for lower electronic states (168 atoms): 115 s on one H100.", "HSE06 relaxation of the perfect supercell, and band edges in the primitive cell, in our DFT code (168 atoms): 27 s on one H200.", "HSE06 electron–phonon couplings with the band edges in our DFT code (168 atoms): 85 s on one H200.", "DD-r²SCAN in our DFT code: both charges' relaxations, the points of both curves, and the searches for lower electronic states (168 atoms): 150 s on one H200.", "DD-r²SCAN relaxation of the perfect supercell, and band edges in the primitive cell, in our DFT code (168 atoms): 17 s on one H200.", "HISS in our DFT code: both charges' relaxations, the points of both curves, and the searches for lower electronic states (168 atoms): 208 s on one H200.", "HISS relaxation of the perfect supercell, and band edges in the primitive cell, in our DFT code (168 atoms): 37 s on one H200.", "r²SCAN in our DFT code: both charges' relaxations, the points of both curves, and the searches for lower electronic states (168 atoms): 456 s on 32 vCPUs (AMD EPYC).", "r²SCAN relaxation of the perfect supercell, and band edges in the primitive cell, in our DFT code (168 atoms): 12 s on 32 vCPUs (AMD EPYC)."]}